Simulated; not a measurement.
{"formula": "YFe2Al10", "space_group": "Cmcm", "property": "dilute substitutional solute", "of": {"solute": "Cu"}, "method": {"name": "r²SCAN supercell, relaxed in a fixed cell and corrected for its strain", "program": "dft", "known_error": "In pure non-magnetic metals, plain r²SCAN missed 22 measured heats of solution by 0.13 eV on average and up to 0.5, 32 changes of volume by 0.6 Å³ and up to 3.8, with transition metals' the worst, and 18 bindings with a vacancy by 0.07 eV and up to 0.2, and all three heats at saturation were 0.3 to 0.7 eV too high; no compound was checked; no magnet was checked in this functional."}, "notes": ["One atom of Cu took the place of one of Fe or Al or Y in an antiferromagnetic supercell of 104 atoms that repeats every 12.6 Å, and the atoms were relaxed in the fixed cell. Each of seven unlike sites was calculated.", "An element's sites are numbered in the order in which the structure lists them."], "caution": "Some of these results are doubtful; see the notes after them.", "structure": {"cell": {"a": 8.882, "b": 10.086, "c": 8.914}, "sites": [["Y", "4c", 0, 0.1251, 0.25], ["Fe", "8d", 0.25, 0.25, 0], ["Al", "8e", 0.2275, 0, 0], ["Al", "8f", 0, 0.1596, 0.5973], ["Al", "8f", 0, 0.3755, 0.0506], ["Al", "8g", 0.1506, 0.6288, 0.25], ["Al", "8g", 0.228, 0.3603, 0.25]], "relaxed_in": "r²SCAN", "starting_structure": "a calculated one from the Materials Project"}, "values": {"heat_of_solution_from_its_element_eV": null, "heat_of_solution_at_saturation_eV": null, "change_of_volume_Å3_per_solute_atom": null}, "ground_state": {"method": "r²SCAN", "program": "dft", "energy_above_hull_meV_per_atom": 0, "magnetic_order": "antiferromagnetic"}, "notes_on_the_results": {"notes": ["With the Cu on Fe, a check fails. It changes the moments of atoms over 5.0 Å away by up to 0.4 μB, so the supercell has left the crystal's magnetic state. So the numbers below are only as calculated, and none counts as a value.", "Its heat of solution on Fe is −0.63 eV, counted from fcc Cu (space group Fm-3m), so dissolving it gives off heat. That is for the growth of the host that favours the solute most, with a chemical potential, counted from the element at 0 K, of −1.04 eV for Fe, in equilibrium with elemental Al and solid YAl₃ from the Materials Project. The heat would be −0.05 eV on Al5, 0.07 eV on Al2, 0.14 eV on Al1, 0.16 eV on Al3, 0.22 eV on Al4 and 1.41 eV on Y, in the growth that favours each. So those differences needn't be site preferences. The Cu prefers the site of Fe to that of Al5 by 0.69 eV where the host is grown poorest in Fe, the site of Fe to that of Al5 by 0.19 eV where it is poorest in Al, and the site of Fe to that of Al5 by 0.60 eV where it is poorest in Y. At saturation the heat on Fe is 0.00 eV, with chemical potentials, counted from the elements at 0 K, of −0.63 eV for Cu and −1.04 eV for Fe, in equilibrium with elemental Al, solid YAl₃ from the Materials Project and solid CuAl₂ from the Materials Project. With little or no cost even then, it may dissolve far beyond the dilute limit, or form a compound that isn't listed.", "With the Cu on Fe, relaxing moves the nearest atoms: 10 Al by 0.07 Å outwards on average. The Cu stays on the site, and as nearest neighbours has 10 Al at 2.55 to 2.79 Å. By the cell's stress and the host's bulk modulus, each atom of Cu would swell the crystal by 0.9 Å³, or 6% of a mean atom's volume. The Cu itself has next to no moment. The cell has a net moment of 0.22 μB.", "On Al5 the Cu would change the volume by −2.8 Å³, and has 8 Al at 2.51 to 2.67 Å and 2 Fe at 2.64 Å. On Al2 it would change the volume by −1.8 Å³, and has 8 Al at 2.46 to 2.87 Å and 2 Fe at 2.69 Å. On Al1 it would change the volume by −1.7 Å³, and has 8 Al at 2.59 to 2.70 Å and 2 Fe at 2.62 Å. On Al3 it would change the volume by −2.0 Å³, and has 8 Al at 2.48 to 2.98 Å and 2 Fe at 2.72 Å. On Y it would change the volume by −1.9 Å³, ends 0.83 Å off the site, and has 6 Al at 2.54 to 3.03 Å.", "No site between the atoms was calculated. Each cell was relaxed again after the Cu had been pushed 0.3 Å off its place, so that no symmetry could hold it. That gained no more than 0.02 eV. A lower form may still have been missed. Zero-point motion and the entropy of vibrations are left out.", "The remaining notes are on the crystal's structure and ground state.", "Only some starts reach its moments, and DFT often gives such a metal moments that the real one lacks, so this one's may not be real."]}, "run_times": {"this_property": ["Choice of a supercell: 2 s on 16 vCPUs (AMD EPYC).", "r²SCAN single point, 20 runs (spin-polarised): from 2.0 min (104 atoms, 16 k-points) to 16 min (104 atoms, 5×5×5 k-mesh) on 16 vCPUs (AMD EPYC), summing to 87 min.", "r²SCAN single point, 4 runs (104 atoms, 5×5×5 k-mesh, spin-polarised): 9.9 to 15 min each on 32 vCPUs (AMD EPYC), summing to 47 min.", "r²SCAN relaxation in a fixed cell, 21 runs (104 atoms, 16 k-points, spin-polarised): from 2.6 min (4 steps) to 8.0 min (6 steps) on 16 vCPUs (AMD EPYC), summing to 89 min.", "Together these used 72 vCPU-hours.", "Its runs, timed or not, include those on the perfect crystal, but not any shared ones behind its elements' energies and its competing phases."]}}